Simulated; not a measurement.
{"formula": "Pt3In2Bi", "space_group": "Cmcm", "property": "optical response and colour of a metal", "method": {"name": "r²SCAN", "program": "dft", "known_error": "In our tests on 21 metals, its reflectance near 633 nm missed the measured one by 4 percentage points in the median, but by 19 to 28 in copper, TiN and AuAl₂, and in an earlier test by 38 in VN."}, "notes": ["The spectrum is that of independent particles, without local fields or spin–orbit coupling. The free electrons' damping isn't calculated, but taken as 0.1 eV. The transitions between bands are smeared by 0.1 eV, and their lifetimes, which would smooth peaks and dips, are left out.", "A reflectance is a flat surface's at normal incidence, and the colour is that of its mirror reflection in daylight. They and ε are means over polarisations. The film is free-standing and has that mean ε, and the sunlight is AM1.5G. The sphere is far smaller than the wavelength, and a value for a range is a mean over photon energy.", "The lowest plasmon is taken as the first energy at which ε₁ rises through zero with an ε₂ under 2, or under 5 if that zero is sharp. The strongest peak of energy loss can lie far higher. Over 8 eV ε₁ often grazes zero, so the plasmon can be many eV wide, and another zero could have counted. Its energy hasn't been tested against measurement."], "structure": {"cell": {"a": 12.604, "b": 7.254, "c": 5.535}, "sites": [["Pt", "4a", 0, 0, 0], ["Pt", "8e", 0.3284, 0, 0], ["In", "8g", 0.1671, 0.1664, 0.25], ["Bi", "4c", 0, 0.6684, 0.25]], "relaxed_in": "r²SCAN", "starting_structure": "a calculated one from the Alexandria database"}, "values": {"unscreened_plasma_energy_of_free_electrons_eV": 5.04, "least_unscreened_plasma_energy_over_polarisations_eV": 4.6, "polarisation_of_plasmon_and_onset": "along a", "lowest_plasmon_eV": 12.12, "interband_onset_eV": null, "reflectance_percent": {"450 nm": 53, "550 nm": 56, "633 nm": 60, "650 nm": 61}, "permittivity_at_633_nm": {"ε1": -7.4, "ε2": 15}, "interband_ε2": {"0.5 eV": 136, "0.75 eV": 63, "1 eV": 40, "1.25 eV": 26, "1.5 eV": 18, "2 eV": 14, "3 eV": 11, "5 eV": 7.4}, "plasmonic_quality_−ε1/ε2_at_633_nm": 0.5, "colour_CIELAB": {"L*": 80, "a*": 2, "b*": 3, "C*": 4}, "sunlight_absorbed_by_an_opaque_piece_percent": 34, "daylight_through_a_10_nm_film_percent": 30, "width_of_hyperbolic_range_eV": 0.0, "absorption_of_a_small_sphere_in_water_um2_per_um3": {"400 to 700 nm": 18, "700 to 1350 nm": 4.8}, "mean_interband_ε2_from_800_to_2500_nm": 49}, "ground_state": {"method": "r²SCAN", "program": "dft", "energy_above_hull_meV_per_atom": 7, "magnetic_order": "none"}, "notes_on_the_results": {"notes": ["The free electrons' plasma energy is 5.04 eV (5.3 along a, 5.2 along b and 4.6 along c). The plasmon is given for light polarised along a, where the crystal conducts best. That polarisation's ε₁ first rises through zero at 8.89 eV, but with an ε₂ of 2.8 that is too damped to count as a plasmon. With such a loss a zero counts only if its width is under a fifth of its energy, and this one's width is 6.60 eV. The lowest zero that is sharp, or has little loss, is the plasmon at 12.12 eV.", "For light polarised along a, the ε₂ of the transitions between bands is already over 1 at 0.3 eV, the lowest energy that is looked at, so no onset is given. A clear window, in which it stays under 1 just above the plasmon, is looked for only where the plasmon lies under 5 eV.", "At 633 nm, by axis, ε is −12 + 16i along a, −12 + 15i along b and 1.9 + 13i along c. Depending on the polarisation, it reflects 67% along a, 69% along b and 44% along c, a contrast of 25 points.", "The absorption of a small sphere of it in water has no strong, clear peak between 0.5 and 5 eV, but rises to 76 μm² per μm³ by 5 eV. The sphere's plasmon needs ε₁ near −3.5 and a small ε₂.", "From 1.58 eV to 4.57 eV, ε₁ is negative for one polarisation and positive for another. But to count as hyperbolic it has to be larger in size than ε₂ in both, and no such range is 0.05 eV wide. Within that stretch it comes nearest at 3.44 eV, where ε is −4.8 + 9.4i along a, −4.7 + 9.3i along b and 3.1 + 11i along c."]}, "run_times": {"this_property": ["r²SCAN single point with independent-particle optics (12 atoms, 252 k-points, 126-point k-mesh for the optics, 201 bands, k·p interpolation between the k-points): 2.8 min on 4 vCPUs (AMD EPYC)."]}}